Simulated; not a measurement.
{"formula": "CdAlSbS", "space_group": "R3m", "property": "point defect", "of": {"defect": "N on S's site"}, "method": {"name": "DD-RSH-CAM supercell at one k-point, with the atoms held where r²SCAN+rVV10 left them after a search in PBEsol, and corrected for its size", "program": "VASP 6.6.1, with our DFT code for the band gap and the permittivities, and pydefect 0.10.1 for the correction", "known_error": "Four deep acceptors' levels were 0.4 to 1.2 eV deeper than measured."}, "notes": ["Charges from +1 to −1 were calculated, in a supercell of 48 atoms whose images lie 11.2 Å apart. There, at one mean-value k-point, away from Γ, VASP relaxed ten defect structures with PBEsol, and then, with r²SCAN+rVV10, the best at each charge that the defect held. A relaxation stops, often at its first step in the second functional, once it is predicted to gain under 4 meV more in the first or 8 meV in the second, and that gain is counted. One that runs out of steps may have up to 50 meV left. The size correction (after Kumagai and Oba) uses a static permittivity of 10.4 to 10.7 by axis.", "Only the nearest neighbours are listed, so longer bonds may be left out.", "A shallow level's depth isn't the hybrid's own, since the model takes its mass and permittivity from the study in r²SCAN.", "The remaining notes are on the crystal's structure and ground state.", "Without spin–orbit coupling, a narrow gap in r²SCAN+rVV10 of a compound of Sb, Te, Hg or Tl can be too wide as well as too narrow.", "With spin–orbit coupling a gap in r²SCAN+rVV10 is usually too narrow, so it needn't be nearer the real one than the gap without."], "caution": "Some of these results are doubtful; see the notes after them.", "values": {"host_band_gap_eV": 1.25, "stable_charges": [0, -1], "transition_levels": [{"charges": "0/-1", "above_valence_band_eV": 0.05, "below_conduction_band_eV": 1.2, "kind": "shallow acceptor"}]}, "structure": {"cell": {"a": 4.267, "c": 20.548}, "sites": [["Cd", "3a", 0, 0, 0], ["Al", "3a", 0, 0, 0.4883], ["Sb", "3a", 0, 0, 0.8657], ["S", "3a", 0, 0, 0.3769]], "relaxed_in": "r²SCAN+rVV10", "starting_structure": "a calculated one, made by putting other elements into a structure from the Materials Project or the Crystallography Open Database and relaxing it with the learned potential PET-OMat"}, "ground_state": {"method": "r²SCAN+rVV10", "program": "our DFT code", "energy_above_hull_meV_per_atom": 36, "magnetic_order": "none"}, "notes_on_the_results": {"notes": ["VASP then ran DD-RSH-CAM on two of the defect's structures and on the perfect cell, with the atoms held. Those are the states that were stable in r²SCAN or might become so, and the hybrid hasn't tested any other charge. The valence-band top is the perfect cell's highest level, moved by r²SCAN's step from its k-point to the true top, and the gap of 1.3 eV is DD-RSH-CAM's by our DFT code. These values leave out spin–orbit coupling, which narrows the ground state's gap by 0.20 eV. DD-RSH-CAM's share of exact exchange falls from 100% at short range to 13% at long range, which is the inverse of the crystal's electronic permittivity, and is half way between at 0.4 Å.", "As the Fermi level rises through the gap, the defect's charge goes from 0 to −1. (0/−1) is shallow: no deeper state of its hole was found, and a hydrogen-like model with a calculated band mass of 0.43 free-electron masses binds it by roughly 0.052 eV. No positive state was found to be stable in the gap.", "Counting from the valence-band top, the study from r²SCAN+rVV10's energies, in HSE06's gap of 1.0 eV, has (0/−1) shallow, about 0.052 eV from the valence-band top by a hydrogen-like model.", "At a charge of −1, it has 1 Al at 1.83 Å and 3 Cd at 2.23 Å, where S had 1 Al at 2.29 Å and 3 Cd at 2.62 Å.", "In DD-RSH-CAM some of the charge is in a band at a charge of 0, so that state is left out.", "These further numbers aren't settled. A state at a charge of 0 isn't counted, since some of the charge is in a band. If it is counted, then by DD-RSH-CAM's own states, at 0 and −1, (0/−1) lies 0.09 eV above the valence-band top. The energy of so spread a hole depends on the cell. At its one k-point, the perfect crystal's highest filled level lies 0.32 eV below the valence-band top, and the hole gains up to 0.22 eV by exchange with itself."]}, "run_times": {"this_property": ["Our DFT code, r²SCAN DFPT permittivity and Born charges with their ground state (4 atoms, 392 k-points, further k-points of its own for the field's response): 1.9 min on 4 vCPUs (Intel Xeon 6975P-C).", "Our DFT code, RPA@r²SCAN dielectric matrix at one q-point with its ground state (4 atoms, 4 k-points, 969 empty bands, 150 eV screening cutoff): 6 s on 16 vCPUs (AMD EPYC).", "Our DFT code, DD-RSH-CAM single point (4 atoms, 196 k-points): 35 s on 16 vCPUs (AMD EPYC).", "Our DFT code, DD-RSH-CAM's screened stand-in single point with band energies (4 atoms, 196 k-points, bands at 1 k-point): 48 s on 16 vCPUs (AMD EPYC).", "Our DFT code, r²SCAN single point, 2 runs (4 atoms): 5 s (108 k-points) and 8 s (392 k-points) on 4 vCPUs.", "Our DFT code, r²SCAN single point with band energies, 4 runs (4 atoms, 242 k-points): from 4 s (bands at 12 k-points) to 12 s (bands at 150 k-points) on 4 vCPUs, summing to 28 s.", "Our DFT code, HSE06 single point with band energies (4 atoms, 196 k-points, bands at 1 k-point): 20 s on 16 vCPUs (AMD EPYC 9R45).", "Our DFT code, r²SCAN single point with band energies (4 atoms, 196 k-points, bands at 4 k-points): 3 s on 4 vCPUs (Intel Xeon 6975P-C).", "Our DFT code, r²SCAN DFPT Γ-point phonons, permittivity and Born charges with their ground state (4 atoms, 392 k-points, further k-points of its own for the field's response): 3.9 min on 4 vCPUs (Intel Xeon Platinum 8259CL).", "pydefect, finite-size charge corrections, 10 runs: 2 to 4 s each on 4 vCPUs (AMD EPYC), summing to 27 s.", "Its runs, timed or not, include those on the perfect crystal, and the semilocal search for the defect's structures."]}}